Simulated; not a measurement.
{"formula": "Cs2La2TeS3", "space_group": "P3m1", "property": "effective masses", "method": {"name": "r²SCAN+rVV10 without spin–orbit coupling or phonons, as the bare bands' conductivity masses, averaged over each edge's carriers at 300 K", "program": "The DFT code and BoltzTraP2 26.3.1", "known_error": "In our tests against HSE06 with spin–orbit coupling, r²SCAN's mean masses were 8% off for the electrons of 12 semiconductors and 13% off for the holes of nine, which were mostly too light."}, "notes": ["A carrier's mass is the harmonic mean over directions.", "The distance to the next band is the least at one k-point, among the states within 0.1 eV of the edge.", "Spin–orbit coupling on its heavy atoms can change the masses markedly.", "Spin–orbit coupling splits a degenerate valence top, and can make the holes' density-of-states mass lighter.", "Values are capped at 50 mₑ. A heavier mass is only rough, and the interpolation's noise can make it far too light.", "The remaining notes are on the crystal's structure and ground state.", "The gap in r²SCAN+rVV10 is typically 20 to 30% too narrow, by our tests.", "With spin–orbit coupling a gap in r²SCAN+rVV10 is usually too narrow, so it needn't be nearer the real one than the gap without."], "values": {"electron_mass_mₑ": 0.64, "electron_masses_by_direction_mₑ": {"in the ab plane": 0.61, "along c": 0.69}, "electron_density_of_states_mass_mₑ": 1.4, "effective_density_of_conduction_states_at_300_K_per_cm3": 4.3e+19, "conduction_bottom_at": "M", "distance_to_the_next_conduction_band_eV": 0.27, "hole_mass_mₑ": 1.3, "hole_masses_by_direction_mₑ": {"in the ab plane": 0.85, "along c": "over 50"}, "hole_density_of_states_mass_mₑ": 2.6, "effective_density_of_valence_states_at_300_K_per_cm3": 1.1e+20, "valence_top_at": "Γ", "distance_to_the_next_valence_band_eV": 0.0}, "structure": {"cell": {"a": 4.394, "c": 16.518}, "sites": [["Cs", "1a", 0, 0, 0], ["Cs", "1b", "1/3", "2/3", 0.4783], ["La", "1c", "2/3", "1/3", 0.2386], ["La", "1c", "2/3", "1/3", 0.7612], ["Te", "1a", 0, 0, 0.6435], ["S", "1a", 0, 0, 0.3277], ["S", "1b", "1/3", "2/3", 0.1484], ["S", "1b", "1/3", "2/3", 0.8489]], "relaxed_in": "r²SCAN+rVV10", "starting_structure": "a calculated one from the Open Quantum Materials Database"}, "ground_state": {"method": "r²SCAN+rVV10", "program": "dft", "energy_above_hull_meV_per_atom": 20, "magnetic_order": "none"}, "notes_on_the_results": {"notes": ["Holes, whose edge lies at Γ: 0.85 mₑ in the ab plane and over 44000 along c, with a harmonic mean of 1.27. Their density-of-states mass, with all bands and valleys, is 2.64 mₑ. Two bands meet at the edge, to within 5 meV."]}, "run_times": {"this_property": ["r²SCAN+rVV10 single point with band energies (8 atoms, 36 k-points, bands at 27 k-points): 15 s on 4 vCPUs (Intel Xeon).", "r²SCAN+rVV10 single point with band energies, 5 runs (8 atoms, 36 k-points): from 12 s (bands at 112 k-points) to 35 s (bands at 320 k-points) on 16 vCPUs (Intel Xeon), summing to 1.8 min.", "BoltzTraP2, band interpolation and Boltzmann transport (8 atoms, 4 bands, 503 irreducible k-points): 10 s on 4 vCPUs (AMD EPYC).", "Together these used 30 vCPU-minutes."]}}